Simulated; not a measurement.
{"material": "amorphous SiO₂/largely crystalline HfO₂ with an oxide layer of 75% Y and 25% Rb", "family": "dipole layers between amorphous silica and largely crystalline hafnia", "design": {"dopant": "Y", "codopant": "Rb", "share": 25}, "added_cations_1e14_per_cm2": {"Rb": 1.81, "Y": 5.44}, "method": "Learned potentials made this structure. NEP89 quenched the two films, and PET-MAD relaxed them, and then, with every mass set to 25 u, melted the middle of the stack at 5000 K, held it at 3200 K for 4.5 ps, cooled it to 1400 K in 9 ps and then to 100 K, and relaxed it. r²SCAN at 500 eV (PAW, Γ point, dipole correction) then relaxed it for up to 12 steps, towards 0.12 eV/Å. Atoms tagged 0 stayed where the potentials put them, and those tagged 2 moved as one body. The undoped stacks' and crystalline oxides' values were calculated beforehand in the DFT code, with the same PAW files. A threshold shift is the vacuum step of a blank, which is the same stack with a layer of HfO₂, less this stack's.", "check_against_measurements": "This method missed its check: for six elements, differences between mean shifts were 0.32 V off, where 0.25 was allowed and predicting no change gives 0.44. That supports a large change's direction, and not its size. The other quantities are unchecked. No measured shift was compared for Rb. Measured with Y alone, in other stacks: −0.14 V for 0.1 nm of its oxide, and −0.22 V for 0.7 nm (Zheng et al., IEEE Transactions on Electron Devices, 2022).", "limits": "There is no silicon channel, gate metal or fixed charge, and the layer was put at the interface by hand. The potentials have no explicit long-range electrostatics. PET-MAD's energies favour large dipoles more than r²SCAN's do, so it probably exaggerates differences between layers. The slab's free faces can set its gap. The melt's height is fixed by an assumed volume for each oxide, which the added thickness mostly repeats.", "note": "This is one small glass. Its step scatters from glass to glass by 0.6 to 1.2 V, depending on the layer, so only the mean of many is a prediction. A state's shares are as the DFT code divides it among the atoms, and another division would give other shares.", "zero_of_the_shifts": "The blank only adds HfO₂ to HfO₂, which should shift nothing, yet its vacuum step lies 0.26 ± 0.05 V from that of the stack with no layer, for an unknown cause. So the zero of these shifts is unsure by about that much, and those from the blank were mostly more negative than the measured ones.", "threshold_shift_of_all_cells_V": {"mean": -1.014, "standard_error": 0.09, "cells": 125, "mean_from_the_stack_with_no_layer": -0.749}, "r2SCAN": {"vacuum_step_hafnia_less_silica_eV": -0.362, "slab_gap_eV": 3.988, "highest_filled_state_shares": {"O": 0.95, "Si": 0.02, "Hf": 0.0, "Y": 0.02, "Rb": 0.0}, "lowest_empty_state_shares": {"O": 0.63, "Si": 0.32, "Hf": 0.0, "Y": 0.03, "Rb": 0.02}, "threshold_shift_V": -1.282, "largest_force_left_eV_per_angstrom": 0.081, "dopants": {"Rb": {"effective_coordination_number": 6.78, "oxygen_bond_angstrom": 3.06, "share_of_its_oxygens_on_Si": 0.73, "share_of_its_oxygens_on_Hf": 0.4}, "Y": {"effective_coordination_number": 5.1, "oxygen_bond_angstrom": 2.245, "share_of_its_oxygens_on_Si": 0.43, "share_of_its_oxygens_on_Hf": 0.71}}, "Si_O_Si_bridges": 40, "oxygens_on_one_Si": 15, "O_O_bonds": 0}, "structure_from_the_learned_potentials": {"cell_angstrom": [10.5, 10.5, 29.0], "elements": "O O O O O O Si Si Si O O O Si O Si Si Si Si O O O O O Si O O O Si O O Si O O O Si O O O Si O O Si O O O O O Si Si O Si O O O O O Si O O Si O Si O Si Si Si O O Si O O O O Hf Hf O Hf Hf O O Hf O O O Hf O O O O O O O Hf O Hf O O O O O Hf Hf O O O Hf Hf Hf O Hf O Hf O O O Hf O Hf O O O O O Hf O O O O O Hf O O Hf O Hf O O O Hf O O Hf Hf O Y O O O Y O O O Rb O Y O Rb O Y O Y Y", "tags": "110011000000110100011000011101011011011011000001000010111000010101010111122221121222212121222121212221222112111121121212212111122212111111112212111111111111111111", "positions_angstrom": [[0.542, 5.981, 14.771], [2.03, 7.429, 13.091], [2.245, 6.961, 5.788], [9.739, 0.756, 5.001], [0.3, 1.305, 10.686], [6.34, 10.246, 10.347], [4.377, 3.445, 6.569], [8.325, 4.834, 6.349], [2.793, 5.748, 6.716], [3.972, 4.904, 5.937], [1.731, 2.239, 8.639], [9.006, 8.667, 5.329], [3.41, 0.873, 11.099], [5.245, 6.429, 13.716], [6.05, 4.673, 8.577], [6.332, 0.597, 11.776], [5.438, 9.182, 6.405], [8.047, 7.608, 6.126], [8.058, 1.578, 6.772], [2.682, 2.345, 11.032], [4.055, 7.888, 10.425], [2.16, 9.079, 7.538], [0.265, 2.458, 6.577], [9.608, 6.411, 8.36], [4.755, 3.789, 8.129], [7.011, 3.879, 9.579], [2.44, 4.775, 13.378], [0.685, 10.249, 11.078], [3.973, 8.956, 5.73], [8.62, 4.17, 11.595], [6.451, 1.424, 6.649], [7.158, 1.972, 11.508], [4.044, 6.963, 18.195], [10.213, 9.863, 7.208], [9.954, 4.918, 11.046], [0.511, 3.899, 10.333], [1.187, 9.284, 5.13], [5.637, 6.142, 9.14], [3.824, 1.003, 15.599], [9.506, 5.06, 7.462], [9.434, 6.016, 9.917], [1.38, 5.993, 13.344], [5.422, 9.258, 8.048], [1.712, 4.614, 7.188], [3.032, 2.526, 6.455], [6.487, 8.022, 5.999], [5.645, 2.652, 5.937], [4.286, 7.016, 9.203], [9.346, 2.083, 5.911], [3.34, 6.514, 8.028], [2.411, 8.58, 6.002], [6.914, 4.845, 7.196], [6.955, 10.188, 12.915], [8.411, 7.38, 7.735], [0.608, 9.428, 9.673], [10.184, 9.672, 12.152], [1.277, 2.489, 10.185], [0.404, 7.352, 8.131], [8.251, 6.157, 5.412], [1.647, 2.975, 7.21], [6.047, 0.08, 5.846], [4.445, 6.986, 16.592], [5.942, 1.275, 8.182], [7.144, 3.564, 11.188], [10.173, 9.781, 5.587], [5.387, 0.046, 9.076], [8.738, 3.546, 5.428], [3.918, 0.428, 9.611], [0.667, 8.96, 8.152], [5.114, 0.989, 16.673], [3.067, 7.092, 15.819], [4.736, 0.979, 12.031], [3.816, 10.272, 14.596], [2.008, 4.491, 22.467], [9.005, 4.484, 22.473], [0.256, 0.349, 22.175], [0.262, 7.074, 23.568], [7.269, 8.051, 19.907], [7.322, 9.386, 18.342], [7.259, 5.6, 22.188], [6.739, 6.214, 15.085], [7.259, 0.351, 22.182], [5.511, 5.93, 23.999], [0.241, 3.071, 21.984], [3.758, 1.821, 23.568], [5.426, 6.984, 20.267], [2.006, 0.681, 23.985], [3.944, 4.103, 18.258], [5.505, 3.119, 23.952], [0.224, 9.417, 18.347], [2.016, 8.374, 23.931], [3.775, 8.323, 21.98], [0.252, 1.822, 23.567], [0.032, 6.837, 17.815], [3.766, 7.076, 23.567], [2.296, 1.675, 19.506], [9.012, 8.371, 23.945], [8.252, 7.258, 14.215], [2.012, 5.934, 23.991], [2.0, 3.121, 23.934], [5.512, 9.736, 22.464], [8.936, 5.477, 18.461], [9.008, 0.676, 23.993], [3.761, 0.351, 22.173], [5.516, 8.372, 23.943], [9.001, 0.213, 18.669], [5.686, 0.113, 18.43], [5.511, 4.485, 22.476], [9.769, 9.045, 15.556], [3.728, 2.975, 19.916], [0.137, 4.301, 18.135], [9.858, 7.116, 15.832], [5.503, 0.676, 23.991], [9.011, 9.427, 20.324], [7.15, 6.638, 18.475], [7.255, 1.822, 23.575], [9.099, 6.901, 19.977], [9.007, 9.735, 22.466], [5.55, 9.504, 20.277], [9.014, 5.929, 23.997], [3.766, 3.072, 21.987], [0.079, 1.356, 18.074], [3.763, 5.598, 22.183], [1.835, 0.199, 18.26], [8.89, 1.565, 20.137], [5.364, 1.718, 19.633], [5.543, 4.18, 20.391], [8.999, 3.119, 23.951], [7.254, 3.069, 21.99], [2.01, 9.74, 22.46], [7.045, 4.087, 18.243], [0.258, 5.597, 22.182], [3.73, 8.287, 19.869], [2.09, 4.248, 20.272], [0.265, 8.082, 19.819], [8.827, 4.203, 20.19], [1.997, 9.512, 20.305], [5.611, 7.89, 15.941], [5.538, 5.529, 18.855], [4.077, 2.55, 15.024], [0.256, 8.322, 21.982], [7.264, 7.076, 23.574], [7.275, 2.772, 19.817], [7.265, 8.32, 21.985], [4.551, 4.278, 13.477], [8.436, 5.812, 16.428], [7.375, 1.436, 18.102], [5.272, 5.527, 16.622], [3.771, 8.185, 13.993], [5.894, 4.288, 11.835], [3.767, 9.708, 18.359], [2.264, 10.325, 11.586], [0.884, 3.071, 15.316], [6.482, 4.208, 14.79], [5.765, 3.197, 16.525], [2.464, 0.967, 16.526], [6.926, 7.245, 11.404], [2.013, 7.032, 19.807], [8.801, 9.334, 13.701], [0.185, 5.697, 12.22], [1.956, 5.512, 18.312], [0.248, 2.834, 19.741]]}, "structure_after_r2SCAN": {"cell_angstrom": [10.5, 10.5, 29.0], "elements": "O O O O O O Si Si Si O O O Si O Si Si Si Si O O O O O Si O O O Si O O Si O O O Si O O O Si O O Si O O O O O Si Si O Si O O O O O Si O O Si O Si O Si Si Si O O Si O O O O Hf Hf O Hf Hf O O Hf O O O Hf O O O O O O O Hf O Hf O O O O O Hf Hf O O O Hf Hf Hf O Hf O Hf O O O Hf O Hf O O O O O Hf O O O O O Hf O O Hf O Hf O O O Hf O O Hf Hf O Y O O O Y O O O Rb O Y O Rb O Y O Y Y", "tags": "110011000000110100011000011101011011011011000001000010111000010101010111122221121222212121222121212221222112111121121212212111122212111111112212111111111111111111", "positions_angstrom": [[0.398, 6.22, 14.782], [1.913, 7.626, 13.078], [2.245, 6.961, 5.788], [9.739, 0.756, 5.001], [0.288, 1.336, 10.667], [6.33, 10.289, 10.341], [4.377, 3.445, 6.569], [8.325, 4.834, 6.349], [2.793, 5.748, 6.716], [3.972, 4.904, 5.937], [1.731, 2.239, 8.639], [9.006, 8.667, 5.329], [3.383, 0.907, 11.069], [5.128, 6.709, 13.708], [6.05, 4.673, 8.577], [6.289, 0.655, 11.758], [5.438, 9.182, 6.405], [8.047, 7.608, 6.126], [8.058, 1.578, 6.772], [2.67, 2.383, 11.008], [4.064, 7.917, 10.402], [2.16, 9.079, 7.538], [0.265, 2.458, 6.577], [9.608, 6.411, 8.36], [4.755, 3.789, 8.129], [6.985, 3.894, 9.606], [2.365, 4.995, 13.455], [0.669, 10.279, 11.06], [3.973, 8.956, 5.73], [8.618, 4.195, 11.595], [6.451, 1.424, 6.649], [7.119, 2.031, 11.531], [3.808, 7.389, 18.197], [10.213, 9.863, 7.208], [9.95, 4.963, 11.063], [0.513, 3.941, 10.35], [1.187, 9.284, 5.13], [5.634, 6.141, 9.133], [3.623, 1.331, 15.619], [9.506, 5.06, 7.462], [9.426, 6.031, 9.911], [1.288, 6.187, 13.383], [5.422, 9.258, 8.048], [1.712, 4.614, 7.188], [3.032, 2.526, 6.455], [6.487, 8.022, 5.999], [5.645, 2.652, 5.937], [4.284, 7.01, 9.207], [9.346, 2.083, 5.911], [3.34, 6.514, 8.028], [2.411, 8.58, 6.002], [6.914, 4.845, 7.196], [6.875, 10.255, 12.916], [8.411, 7.38, 7.735], [0.6, 9.446, 9.663], [10.146, 9.729, 12.122], [1.262, 2.522, 10.179], [0.404, 7.352, 8.131], [8.251, 6.157, 5.412], [1.647, 2.975, 7.21], [6.047, 0.08, 5.846], [4.223, 7.344, 16.601], [5.942, 1.275, 8.182], [7.12, 3.626, 11.223], [10.173, 9.781, 5.587], [5.369, 0.052, 9.07], [8.738, 3.546, 5.428], [3.896, 0.442, 9.586], [0.667, 8.96, 8.152], [4.902, 1.315, 16.701], [2.866, 7.42, 15.792], [4.699, 1.007, 11.998], [3.597, 10.594, 14.617], [1.753, 4.948, 22.509], [8.75, 4.942, 22.515], [0.001, 0.807, 22.217], [0.006, 7.532, 23.61], [7.032, 8.501, 19.95], [7.08, 9.832, 18.382], [7.004, 6.057, 22.23], [6.563, 6.554, 15.153], [7.004, 0.808, 22.224], [5.255, 6.388, 24.041], [-0.015, 3.528, 22.026], [3.502, 2.279, 23.61], [5.166, 7.433, 20.291], [1.751, 1.139, 24.027], [3.702, 4.523, 18.299], [5.25, 3.576, 23.994], [-0.035, 9.852, 18.378], [1.761, 8.832, 23.973], [3.52, 8.781, 22.022], [-0.003, 2.28, 23.609], [-0.167, 7.242, 17.855], [3.511, 7.534, 23.609], [2.065, 2.118, 19.517], [8.756, 8.829, 23.987], [8.132, 7.508, 14.244], [1.757, 6.392, 24.033], [1.744, 3.578, 23.976], [5.256, 10.193, 22.505], [8.711, 5.916, 18.533], [8.752, 1.134, 24.035], [3.505, 0.808, 22.215], [5.261, 8.83, 23.985], [8.753, 0.67, 18.716], [5.438, 0.54, 18.497], [5.256, 4.943, 22.518], [9.741, 9.292, 15.521], [3.482, 3.419, 19.965], [-0.098, 4.718, 18.188], [9.73, 7.381, 15.849], [5.247, 1.133, 24.033], [8.76, 9.884, 20.365], [6.926, 7.074, 18.538], [7.0, 2.28, 23.617], [8.871, 7.358, 20.026], [8.752, 10.193, 22.508], [5.31, 9.951, 20.325], [8.759, 6.386, 24.039], [3.51, 3.529, 22.029], [-0.159, 1.792, 18.102], [3.508, 6.056, 22.225], [1.597, 0.616, 18.304], [8.642, 2.019, 20.17], [5.12, 2.173, 19.661], [5.29, 4.634, 20.434], [8.743, 3.577, 23.993], [6.998, 3.526, 22.032], [1.754, 10.197, 22.502], [6.81, 4.525, 18.302], [0.002, 6.054, 22.224], [3.485, 8.71, 19.908], [1.843, 4.69, 20.314], [0.031, 8.534, 19.866], [8.583, 4.654, 20.242], [1.738, 9.962, 20.33], [5.385, 8.234, 15.909], [5.305, 5.966, 18.888], [3.931, 2.863, 15.045], [-0.0, 8.779, 22.024], [7.008, 7.533, 23.616], [7.028, 3.226, 19.875], [7.01, 8.778, 22.027], [4.477, 4.54, 13.52], [8.227, 6.193, 16.502], [7.118, 1.896, 18.124], [5.074, 5.909, 16.673], [3.615, 8.495, 13.982], [5.905, 4.382, 11.9], [3.529, 10.128, 18.414], [2.246, 10.359, 11.567], [0.601, 3.369, 15.482], [6.319, 4.54, 14.911], [5.568, 3.523, 16.633], [2.261, 1.336, 16.55], [6.87, 7.325, 11.472], [1.778, 7.476, 19.84], [8.759, 9.525, 13.691], [0.142, 5.781, 12.23], [1.732, 5.926, 18.364], [0.016, 3.265, 19.793]]}, "run_times": ["melt and quench of 2 cells with the learned potential PET-MAD, 64 runs (162 atoms): 2,376 to 4,956 s each on 4 vCPUs (AMD EPYC, Intel Xeon).", "r²SCAN relaxation, 126 runs (162 atoms): 130 to 880 s each on 16 vCPUs (AMD EPYC, Intel Xeon).", "HSE06 single point, 4 runs (162 atoms): 788 to 1,684 s each on 16 vCPUs (Intel Xeon)."]}